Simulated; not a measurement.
{"material": "amorphous Si₅₃N₃₀H₁₇ at 2.178 g/cm³", "nominal_atomic_percent": {"H": 17.0, "N": 30.0, "Si": 53.0}, "how_its_cells_were_made": "Learned potentials (NEPs) cooled 6 melts of about 114 atoms (starting temperature 3100 to 3700 K) at 6.8 to 110 K/ps, at the stated density. Of several coolings of each, the amorphous one of lowest energy was annealed by the learned potential PET-MAD. The amorphous ones were 6 from NEP89. VASP, in r²SCAN+rVV10 without spin, then relaxed each glass's atoms at 0 K. Springs hindered gas molecules from forming while it was hot. The density is an input. So fast a quench leaves far more dangling bonds than a real film has, and the composition may really crystallise or unmix.", "cell": "Number 5 of 6. One cell's values scatter about the glass's.", "atoms_in_the_cell": {"H": 19, "N": 35, "Si": 61}, "structure": {"method": "A learned potential's quench, last relaxed in r²SCAN+rVV10 by our DFT code.", "cubic_cell_side_angstrom": 11.922, "positions_angstrom": {"H": [[8.62, 2.6, 1.21], [6.52, 8.69, 0.66], [1.36, 5.9, 10.11], [8.87, 0.66, 3.54], [7.97, 6.89, 1.49], [7.47, 3.69, 7.08], [5.9, 4.16, 2.02], [10.05, 11.13, 1.09], [10.25, 9.76, 4.22], [0.48, 3.21, 8.16], [6.21, 2.56, 2.31], [8.96, 9.25, 6.91], [1.06, 2.82, 2.67], [11.59, 3.65, 0.74], [0.75, 8.37, 0.98], [4.21, 5.81, 3.56], [1.58, 9.11, 2.83], [5.4, 0.24, 3.77], [0.42, 0.71, 11.64]], "N": [[7.03, 2.14, 4.71], [5.08, 4.04, 5.17], [3.3, 6.26, 5.99], [9.43, 3.29, 4.2], [3.61, 8.43, 4.29], [10.83, 7.69, 2.68], [9.04, 11.63, 7.78], [9.18, 9.51, 9.59], [0.99, 7.35, 4.67], [11.39, 6.22, 0.14], [11.26, 7.51, 9.58], [0.09, 2.8, 5.38], [10.52, 5.72, 4.6], [6.45, 3.51, 2.58], [6.2, 7.83, 3.1], [9.62, 4.95, 2.03], [9.58, 1.6, 5.94], [10.24, 8.68, 0.04], [2.1, 10.62, 7.71], [0.68, 5.33, 6.5], [1.35, 7.87, 7.4], [8.55, 7.87, 4.66], [10.14, 2.06, 8.63], [10.98, 4.61, 9.81], [0.44, 5.37, 2.6], [1.13, 10.22, 5.1], [11.8, 0.3, 6.76], [5.91, 7.17, 5.66], [2.3, 4.25, 4.48], [8.54, 9.29, 2.21], [4.08, 8.61, 7.19], [10.47, 7.19, 6.91], [7.57, 5.3, 4.22], [10.23, 4.22, 6.95], [11.3, 9.72, 7.68]], "Si": [[4.27, 7.68, 5.75], [6.76, 7.28, 7.21], [4.04, 2.11, 1.12], [7.01, 6.98, 4.36], [2.6, 8.97, 8.01], [2.96, 8.53, 10.24], [3.77, 5.08, 4.78], [11.29, 7.74, 0.99], [9.7, 10.14, 8.12], [1.7, 4.16, 2.83], [7.38, 0.48, 8.17], [1.36, 3.82, 5.9], [4.48, 8.12, 2.74], [9.58, 8.68, 3.46], [11.0, 3.57, 8.42], [4.69, 6.14, 0.82], [0.81, 11.52, 3.76], [11.74, 6.56, 3.67], [7.4, 0.62, 10.5], [2.03, 9.62, 0.09], [5.31, 1.81, 11.0], [8.61, 4.07, 0.91], [2.64, 2.04, 6.78], [11.83, 6.02, 10.36], [10.35, 3.09, 5.63], [0.78, 1.21, 5.48], [4.81, 7.11, 10.58], [11.62, 8.03, 7.95], [6.2, 5.9, 9.01], [0.62, 10.66, 6.77], [7.28, 8.16, 1.8], [9.24, 4.89, 3.72], [9.8, 8.08, 10.38], [5.76, 0.92, 5.04], [8.12, 6.33, 10.32], [9.24, 9.93, 0.74], [11.23, 4.95, 1.34], [4.28, 10.43, 11.15], [5.58, 11.47, 7.03], [8.67, 1.77, 4.49], [6.54, 3.81, 4.25], [10.22, 0.88, 7.3], [1.76, 0.09, 11.89], [8.79, 2.35, 9.78], [10.91, 5.63, 6.28], [4.76, 2.62, 6.17], [2.73, 0.25, 2.16], [1.64, 6.68, 6.15], [3.84, 10.11, 1.53], [8.92, 7.75, 6.35], [3.49, 0.5, 10.29], [3.22, 0.06, 8.0], [1.83, 8.83, 4.25], [5.91, 9.17, 10.18], [7.95, 10.25, 10.7], [6.78, 5.19, 11.91], [6.58, 2.69, 7.75], [9.41, 4.39, 10.61], [5.62, 9.26, 7.82], [6.38, 3.61, 9.91], [3.26, 4.23, 1.08]]}}, "density": {"method": "It's an input.", "g_per_cm3": 2.18}, "pressure": {"method": "The static pressure at that density, in r²SCAN+rVV10 by our DFT code.", "known_error": "It was within 1.5 GPa of VASP's in 19 films. It depends on the quench, and isn't a prediction of a deposited film's stress.", "gpa": -1.2}, "thermal_conductivity": {"method": "Calculated by the harmonic theory of Allen and Feldman, in r²SCAN+rVV10 without spin, by our plane-wave PAW DFT code. That relaxed the cell's atoms again at its volume, to 0.003 eV/Å, and found its force constants by perturbation theory, at 500 eV and the k-point (¼, ¼, ¼). They were interpolated to 4×4×4 wavevectors. The long-ranged forces of the Born charges are left out in this cell, where the filled and empty levels at that k-point, which may be a defect's, lie within 0.5 eV, and the levels there are smeared by 0.05 eV. A mode's diffusivity sums its couplings to the others by the heat flux, and we gave that sum's delta function a Gaussian's standard deviation of 1.4 meV, which is four spacings of the lower half of the modes. The modes have Bose–Einstein statistics, and the structure is frozen at every temperature. Anharmonicity, the long free paths of sound waves, any electrons' heat and a film's interfaces are left out.", "known_error": "It failed its check, and can read far too low. For 17 films of silicon nitride, silicon and carbon at room temperature, it gave a median 0.7 of the measured value, and 0.4 to 1.0 for eight in ten. It told them apart no better than one constant does. Hydrogenated silicon came out at a third of the measured value, and a bulk diamond-like carbon at under a tenth. Three carbon films read 0.8 to 1.5 at room temperature, and 0.4 to 0.9 at 100 K.", "at_300_k_w_per_m_k": 0.676, "along_x_y_and_z_at_300_k_w_per_m_k": [0.688, 0.68, 0.66], "by_temperature_w_per_m_k": {"100 K": 0.329, "150 K": 0.472, "200 K": 0.567, "250 K": 0.631, "300 K": 0.676, "400 K": 0.732, "500 K": 0.763, "600 K": 0.782}}, "run_times": ["r²SCAN+rVV10 relaxation, perturbation theory and Allen–Feldman sums in our DFT code (115 atoms): 672 s on 16 vCPUs (AMD EPYC)."]}